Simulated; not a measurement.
{"formula": "TcSCl3", "space_group": "P-1", "property": "electric field gradients and quadrupole couplings", "method": {"name": "r²SCAN+rVV10", "program": "dft", "known_error": "In our tests on 74 crystals, none a known magnet or with a U, 83 quadrupole couplings lay typically 10% from the measured ones, but small ones can be far off, and in four salts with nearly degenerate d orbitals Fe's Mössbauer splittings were mostly 1.6 to 3 times too large."}, "notes": ["The gradients are for atoms at rest. Vzz is the tensor's principal value of largest size. A coupling is the size of eQVzz/h, for the isotope's tabulated quadrupole moment Q (Stone, IAEA, INDC(NDS)-0833, 2021). A site's number counts its element's sites in the structure's order.", "The gradients are those of the magnetic state, whose order, uneven filling of the orbitals or slight distortion can give a site a gradient or an asymmetry that the structure's symmetry forbids. Where it makes a site's atoms differ, the largest is given. An NQR line leaves out the hyperfine field of that order, which would split it.", "The remaining notes are on the crystal's structure and ground state.", "Without a U, the gap in r²SCAN+rVV10 of a compound with moments on an open d shell can be several times too narrow.", "r²SCAN+rVV10 can choose the wrong magnetic order, or give one to a crystal that really has none."], "structure": {"cell": {"a": 6.748, "b": 6.944, "c": 11.811, "alpha": 74.6, "beta": 74.32, "gamma": 72.17}, "sites": [["Tc", "2i", 0.0229, 0.0378, 0.1419], ["Tc", "2i", 0.375, 0.8293, 0.6255], ["S", "2i", 0.1006, 0.2775, 0.21], ["S", "2i", 0.1448, 0.6286, 0.6598], ["Cl", "2i", 0.0808, 0.2136, 0.9374], ["Cl", "2i", 0.0842, 0.1374, 0.6566], ["Cl", "2i", 0.3385, 0.4414, 0.4014], ["Cl", "2i", 0.3556, 0.7747, 0.8369], ["Cl", "2i", 0.3613, 0.8418, 0.1238], ["Cl", "2i", 0.3839, 0.9339, 0.4152]], "relaxed_in": "r²SCAN+rVV10", "starting_structure": "a calculated one from the Alexandria database"}, "values": {"sites": {"Tc1": {"Vzz_1e21_V_per_m2": 6.13, "asymmetry": 0.3, "isotope": "99Tc", "quadrupole_coupling_size_MHz": 19.1, "highest_NQR_line_MHz": 3.16}, "Tc2": {"Vzz_1e21_V_per_m2": 6.01, "asymmetry": 0.39, "isotope": "99Tc", "quadrupole_coupling_size_MHz": 18.7, "highest_NQR_line_MHz": 3.09}, "S1": {"Vzz_1e21_V_per_m2": 16.9, "asymmetry": 0.07, "isotope": "33S", "quadrupole_coupling_size_MHz": 28.4, "highest_NQR_line_MHz": 14.2}, "S2": {"Vzz_1e21_V_per_m2": 17.3, "asymmetry": 0.09, "isotope": "33S", "quadrupole_coupling_size_MHz": 29.1, "highest_NQR_line_MHz": 14.5}, "Cl1": {"Vzz_1e21_V_per_m2": -13.4, "asymmetry": 0.67, "Vzz_axis": "at 89° to its shortest bond (to Tc)", "isotope": "35Cl", "quadrupole_coupling_size_MHz": 26.5, "highest_NQR_line_MHz": 14.2}, "Cl2": {"Vzz_1e21_V_per_m2": -13.7, "asymmetry": 0.22, "Vzz_axis": "at 90° to its shortest bond (to Tc)", "isotope": "35Cl", "quadrupole_coupling_size_MHz": 27.1, "highest_NQR_line_MHz": 13.7}, "Cl3": {"Vzz_1e21_V_per_m2": 14.9, "asymmetry": 0.08, "Vzz_axis": "towards a neighbouring Tc", "isotope": "35Cl", "quadrupole_coupling_size_MHz": 29.3, "highest_NQR_line_MHz": 14.7}, "Cl4": {"Vzz_1e21_V_per_m2": -13.8, "asymmetry": 0.23, "Vzz_axis": "at 90° to its shortest bond (to Tc)", "isotope": "35Cl", "quadrupole_coupling_size_MHz": 27.3, "highest_NQR_line_MHz": 13.8}, "Cl5": {"Vzz_1e21_V_per_m2": 14.9, "asymmetry": 0.06, "Vzz_axis": "towards a neighbouring Tc", "isotope": "35Cl", "quadrupole_coupling_size_MHz": 29.5, "highest_NQR_line_MHz": 14.8}, "Cl6": {"Vzz_1e21_V_per_m2": -13.4, "asymmetry": 0.7, "Vzz_axis": "at 89° to its shortest bond (to Tc)", "isotope": "35Cl", "quadrupole_coupling_size_MHz": 26.6, "highest_NQR_line_MHz": 14.3}}}, "ground_state": {"method": "r²SCAN+rVV10", "program": "dft", "energy_above_hull_meV_per_atom": 64, "magnetic_order": "antiferromagnetic"}, "notes_on_the_results": {"notes": ["By Löwdin's projections, Cl3's p orbital along the axis of Vzz holds 1.60 electrons, and the two across it 1.87 each on average; Cl4's p orbital along the axis of Vzz holds 1.92 electrons, and the two across it 1.70 each on average; Cl5's p orbital along the axis of Vzz holds 1.59 electrons, and the two across it 1.86 each on average. These counts move charge from anions to cations, so they compare only between sites with like neighbours, and to about 0.03 electron. In our tests such counts followed large changes of a gradient, but not always those of about 10%.", "The remaining notes are on the crystal's structure and ground state.", "The crystal's relaxation began in space group C2/c with 20 atoms in the primitive cell, and didn't keep that symmetry."]}, "run_times": {"this_property": ["r²SCAN+rVV10 single point with electric field gradients (40 atoms, 45 k-points, spin-polarised): 1.7 min on 16 vCPUs (Intel Xeon).", "r²SCAN+rVV10 single point (40 atoms, 45 k-points, spin-polarised): 7.1 min on 16 vCPUs (Intel Xeon).", "Together these used 2.4 vCPU-hours."]}}